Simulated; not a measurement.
{"formula": "Zr2Ru3Ga2", "space_group": "C2/m", "property": "optical response and colour of a metal", "method": {"name": "r²SCAN", "program": "dft", "known_error": "In our tests on 21 metals, its reflectance near 633 nm missed the measured one by 4 percentage points in the median, but by 19 to 28 in copper, TiN and AuAl₂, and in an earlier test by 38 in VN."}, "notes": ["The spectrum is that of independent particles, without local fields or spin–orbit coupling. The free electrons' damping isn't calculated, but taken as 0.1 eV. The transitions between bands are smeared by 0.1 eV, and their lifetimes, which would smooth peaks and dips, are left out.", "A reflectance is a flat surface's at normal incidence, and the colour is that of its mirror reflection in daylight. They and ε are means over polarisations. The film is free-standing and has that mean ε, and the sunlight is AM1.5G. The sphere is far smaller than the wavelength, and a value for a range is a mean over photon energy. The dip is the lowest clear local minimum from 390 to 750 nm, and its place is only rough.", "The lowest plasmon is taken as the first energy at which ε₁ rises through zero with an ε₂ under 2, or under 5 if that zero is sharp. The strongest peak of energy loss can lie far higher. Over 8 eV ε₁ often grazes zero, so the plasmon can be many eV wide, and another zero could have counted. Its energy hasn't been tested against measurement."], "structure": {"cell": {"a": 7.904, "b": 4.515, "c": 7.479, "beta": 120.97}, "sites": [["Zr", "4i", 0.2501, 0, 0.8338], ["Ru", "2a", 0, 0, 0], ["Ru", "4i", 0.4692, 0, 0.2771], ["Ga", "4i", 0.1952, 0, 0.3906]], "relaxed_in": "r²SCAN", "starting_structure": "a calculated one from the Alexandria database"}, "values": {"unscreened_plasma_energy_of_free_electrons_eV": 3.15, "least_unscreened_plasma_energy_over_polarisations_eV": 2.43, "polarisation_of_plasmon_and_onset": "in the direction in which the crystal conducts best", "lowest_plasmon_eV": 14.44, "interband_onset_eV": null, "reflectance_percent": {"450 nm": 51, "550 nm": 50, "633 nm": 50, "650 nm": 50}, "permittivity_at_633_nm": {"ε1": 11, "ε2": 22}, "dip_in_reflectance": {"wavelength_nm": 510, "reflectance_percent": 49}, "interband_ε2": {"0.5 eV": 32, "0.75 eV": 21, "1 eV": 20, "1.25 eV": 19, "1.5 eV": 23, "2 eV": 22, "3 eV": 21, "5 eV": 12}, "colour_CIELAB": {"L*": 76, "a*": 1, "b*": -1, "C*": 2}, "sunlight_absorbed_by_an_opaque_piece_percent": 48, "daylight_through_a_10_nm_film_percent": 20, "width_of_hyperbolic_range_eV": 0.0, "absorption_of_a_small_sphere_in_water_um2_per_um3": {"400 to 700 nm": 9.1, "700 to 1350 nm": 4.3}, "mean_interband_ε2_from_800_to_2500_nm": 21}, "ground_state": {"method": "r²SCAN", "program": "dft", "energy_above_hull_meV_per_atom": 85, "magnetic_order": "none"}, "notes_on_the_results": {"notes": ["The free electrons' plasma energy is 3.15 eV (4.0 at 59° from c, 2.8 at 28° from a and 2.4 along b). The plasmon is given for light polarised in the direction in which the crystal conducts best. That polarisation's ε₁ first rises through zero at 1.11 eV, but with an ε₂ of 18 that is too damped to count as a plasmon. The lowest zero that is sharp, or has little loss, is the plasmon at 14.44 eV.", "For light polarised in the direction in which the crystal conducts best, the ε₂ of the transitions between bands is already over 1 at 0.3 eV, the lowest energy that is looked at, so no onset is given. A clear window, in which it stays under 1 just above the plasmon, is looked for only where the plasmon lies under 5 eV.", "At 633 nm, depending on the polarisation, the reflectance runs from 46 to 55%, a contrast of 9 points.", "The absorption of a small sphere of it in water has no strong, clear peak between 0.5 and 5 eV, but rises to 45 μm² per μm³ by 5 eV. The sphere's plasmon needs ε₁ near −3.5 and a small ε₂.", "From 0.43 eV to 1.13 eV, ε₁ is negative for one polarisation and positive for another, and that is the widest of several such stretches. But to count as hyperbolic it has to be larger in size than ε₂ in both, and no such range is 0.05 eV wide. Within that stretch it comes nearest at 0.75 eV, where ε is −22 + 28i at 50° from c and 19 + 25i along b."]}, "run_times": {"this_property": ["r²SCAN single point with independent-particle optics (7 atoms, 576 k-points, 288-point k-mesh for the optics, 110 bands, k·p interpolation between the k-points): 79 s on 4 vCPUs (Intel Xeon)."]}}